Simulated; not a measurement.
{"formula": "K2CuTaSe4", "space_group": "Fddd", "property": "spin–orbit splittings at the band edges", "method": {"name": "r²SCAN with spin–orbit coupling", "program": "dft", "known_error": "In our tests on 11 semiconductors with no atom heavier than tellurium, r²SCAN's split-off energies were typically 5% under the measured ones (in Carrier and Wei, arXiv:cond-mat/0403409), while its gaps are usually too narrow, and its spin splittings have had only one test against measurement (Sakano et al., arXiv:1205.3005)."}, "notes": ["The bands, and so the gap, were made self-consistent with spin–orbit coupling, with no atom moved.", "The crystal has an inversion, which with time reversal keeps every level twofold, so no band's spins are split.", "Coordinates of k are in the reciprocal axes of the conventional cell.", "The remaining notes are on the crystal's structure and ground state.", "r²SCAN+rVV10 puts Cu's and Ag's filled d levels too high, so such a compound's gap is typically 0.6 to 1.1 eV too narrow, and can close."], "structure": {"origin_choice": 2, "cell": {"a": 5.704, "b": 13.408, "c": 23.821}, "sites": [["K", "16g", 0.125, 0.125, 0.445], ["Cu", "8a", 0.125, 0.125, 0.125], ["Ta", "8b", 0.125, 0.125, 0.625], ["Se", "32h", 0.1192, 0.271, 0.9328]], "relaxed_in": "r²SCAN+rVV10", "starting_structure": "a measured one from the Crystallography Open Database"}, "values": {"r²SCAN_gap_without_the_coupling_eV": 2.23, "r²SCAN_gap_with_the_coupling_eV": 2.19, "valence_top_at": "near k = (0.48, 0.02, 0.06)", "conduction_bottom_at": "near k = (0, 0.08, 1)", "valence_spin_splitting_meV": 0, "valence_spin_splitting_coefficient_α_eV_Å": 0, "conduction_spin_splitting_meV": 0, "conduction_spin_splitting_coefficient_α_eV_Å": 0}, "ground_state": {"method": "r²SCAN+rVV10", "program": "dft", "energy_above_hull_meV_per_atom": 0, "magnetic_order": "none"}, "notes_on_the_results": {"notes": ["Without the coupling, neither edge is a threefold level that lies clear of the other bands, so no split-off energy is given."]}, "run_times": {"this_property": ["r²SCAN single point, 2 runs (16 atoms): 18 s (20 k-points) and 41 s (120 k-points) on 4 vCPUs (AMD EPYC).", "r²SCAN single point with band energies (16 atoms, 20 k-points, bands at 64 k-points): 24 s on 16 vCPUs (AMD EPYC).", "r²SCAN single point with band energies (16 atoms, 20 k-points, bands at 24 k-points): 29 s on 4 vCPUs (AMD EPYC).", "r²SCAN+SOC single point with band energies (16 atoms, 20 k-points, with a search for the band edges over many further k-points): 59 s on 16 vCPUs (AMD EPYC).", "Together these used 28 vCPU-minutes."]}}